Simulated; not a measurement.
{"formula": "Ti3VGe2C2", "space_group": "P3m1", "property": "Bader charges", "method": {"name": "r²SCAN, with Bader's analysis of the density", "program": "our DFT code", "known_error": "In our tests on over 100 crystals, our DFT code's and VASP's mean charges of an element differed by 0.01 e in the median, and by about 0.3 e at most, in perchlorates, where our DFT code's match a calculation with all the electrons."}, "notes": ["Sites are numbered by element in the order of the structure's list, and are given only where an element's atoms differ by 0.05 e or more.", "A Bader charge is not an oxidation state: in a salt it's usually smaller, and in an alloy it also counts how the atoms share the space.", "Our own script averages the atoms' charges, and gives any maximum of the density on a bond between two like atoms of a non-metal or metalloid to those atoms.", "Electrons between the atoms, as in an electride, count as an atom's unless the density has a maximum there.", "The remaining notes are on the crystal's structure and ground state.", "r²SCAN can give a metal moments that are too large, or that the real one lacks, and can choose the wrong order."], "caution": "The crystal's structure or ground state is in some doubt; see the notes after the results.", "values": {"mean_charges_e": {"Ti": 1.53, "V": 1.29, "Ge": -0.97, "C": -1.97}, "charges_of_unlike_sites_e": {"Ge1": -0.91, "Ge2": -1.02, "C1": -2.03, "C2": -1.91}, "mean_basin_volumes_Å3": {"Ti": 9.2, "V": 9.2, "Ge": 20.6, "C": 12.5}}, "structure": {"cell": {"a": 3.059, "c": 12.721}, "sites": [["Ti", "1a", 0, 0, 0], ["Ti", "1a", 0, 0, 0.3269], ["Ti", "1b", "1/3", "2/3", 0.5097], ["V", "1b", "1/3", "2/3", 0.8254], ["Ge", "1a", 0, 0, 0.6724], ["Ge", "1b", "1/3", "2/3", 0.1636], ["C", "1c", "2/3", "1/3", 0.418], ["C", "1c", "2/3", "1/3", 0.9088]], "relaxed_in": "r²SCAN", "starting_structure": "a calculated one from the Open Quantum Materials Database"}, "ground_state": {"method": "r²SCAN", "program": "our DFT code", "energy_above_hull_meV_per_atom": 11, "magnetic_order": "ferromagnetic", "kind_of_order_is_decided_in_this_method": false}, "notes_on_the_results": {"notes": ["The remaining notes are on the crystal's structure and ground state.", "The magnetic order is undecided, since the lowest states are too close to rank with confidence."]}, "run_times": {"this_property": ["Our DFT code, r²SCAN single point with Bader charges (8 atoms, 1,024 k-points, spin-polarised): 27 s on 16 vCPUs (AMD EPYC)."]}}